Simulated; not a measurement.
{"formula": "Ca2MgN2", "space_group": "P2_1/c", "property": "Bader charges", "method": {"name": "r²SCAN, with Bader's analysis of the density", "program": "our DFT code", "known_error": "In our tests on over 100 crystals, our DFT code's and VASP's mean charges of an element differed by 0.01 e in the median, and by about 0.3 e at most, in perchlorates, where our DFT code's match a calculation with all the electrons."}, "notes": ["A Bader charge is not an oxidation state: in a salt it's usually smaller, and in an alloy it also counts how the atoms share the space.", "Our own script averages the atoms' charges, and gives any maximum of the density on a bond between two like atoms of a non-metal or metalloid to those atoms.", "The remaining notes are on the crystal's structure and ground state.", "The gap in r²SCAN is typically 20 to 30% too narrow, by our tests."], "structure": {"cell": {"a": 6.273, "b": 8.143, "c": 6.187, "beta": 97.3}, "sites": [["Ca", "4e", 0.0682, 0.1326, 0.1973], ["Ca", "4e", 0.3343, 0.6326, 0.9464], ["Mg", "4e", 0.3732, 0.1132, 0.8865], ["N", "4e", 0.2715, 0.5938, 0.558], ["N", "4e", 0.2793, 0.1577, 0.5504]], "relaxed_in": "r²SCAN", "starting_structure": "a calculated one from the Materials Project"}, "values": {"mean_charges_e": {"Ca": 1.38, "Mg": 1.64, "N": -2.2}, "mean_basin_volumes_Å3": {"Ca": 13.6, "Mg": 5.6, "N": 22.8}}, "ground_state": {"method": "r²SCAN", "program": "our DFT code", "energy_above_hull_meV_per_atom": 61, "magnetic_order": "none"}, "run_times": {"this_property": ["Our DFT code, r²SCAN single point with Bader charges (20 atoms, 126 k-points): 12 s on 16 vCPUs (AMD EPYC)."]}}